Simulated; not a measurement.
{"formula": "C30H28S2", "space_group": "P-1", "property": "orbital make-up of the electronic states", "method": {"name": "r²SCAN+rVV10, with Löwdin's projections of the states", "program": "our DFT code", "known_error": "In our tests on 61 crystals, our DFT code and VASP agreed within 0.05 eV on a centre and 1 point on a share nine times in ten, but another choice of orbitals often changes a share by 10 to 60% of itself, and typically moves a centre by 0.1 eV, or by 0.3 for an early metal's d and 0.7 for a metal's p."}, "notes": ["Our DFT code projects the states on free atoms' orbitals, made orthogonal by Löwdin's method, and our own script averages over energy, so counts and shares are approximate.", "A shell's centre is the mean energy of the middle 80% of its filled states, over all its element's atoms, and its marks are the means around their 10% and 90% points. Its count includes its share of the bonds, so a formally empty shell has one too.", "Energies are from the valence-band top, and states are counted down to −12 eV, or −17 for C 2p and S 3p. A shell may have gaps between its marks, so its centre is a mean and needn't be a level. Weight in a distant band can pull a mark far out, and the centre too.", "The shares of the highest filled and the lowest empty state are means over any states that are degenerate with them. Those within 0.3 eV can differ, since a flatter band nearby can outweigh that state.", "The rest of the states lies in shells that aren't named, such as most elements' outer s, or in no orbital, as between the atoms.", "The remaining notes are on the crystal's structure and ground state.", "In a crystal of molecules, the gap in r²SCAN+rVV10 was typically 35 to 45% narrower than by G₀W₀ in our tests."], "structure": {"cell": {"a": 5.959, "b": 8.033, "c": 12.714, "alpha": 87.51, "beta": 77.7, "gamma": 74.62}, "sites": [["C", "2i", 0.0405, 0.275, 0.2799], ["C", "2i", 0.0625, 0.803, 0.7871], ["C", "2i", 0.0621, 0.0411, 0.1614], ["C", "2i", 0.0852, 0.5682, 0.6648], ["C", "2i", 0.1923, 0.4329, 0.6172], ["C", "2i", 0.2732, 0.1927, 0.2911], ["C", "2i", 0.292, 0.9558, 0.1742], ["C", "2i", 0.3082, 0.271, 0.5701], ["C", "2i", 0.3118, 0.2613, 0.8943], ["C", "2i", 0.3332, 0.6442, 0.2033], ["C", "2i", 0.3523, 0.7576, 0.016], ["C", "2i", 0.3946, 0.0362, 0.2396], ["C", "2i", 0.402, 0.9646, 0.5111], ["C", "2i", 0.4169, 0.7768, 0.1245], ["C", "2i", 0.4538, 0.7916, 0.478], ["H", "2i", 0.0243, 0.0158, 0.8888], ["H", "2i", 0.1408, 0.6648, 0.2161], ["H", "2i", 0.1655, 0.7601, 0.0242], ["H", "2i", 0.2412, 0.7408, 0.7978], ["H", "2i", 0.2309, 0.3904, 0.93], ["H", "2i", 0.2465, 0.1691, 0.9502], ["H", "2i", 0.2498, 0.2593, 0.8196], ["H", "2i", 0.3285, 0.7135, 0.4883], ["H", "2i", 0.3562, 0.2521, 0.3418], ["H", "2i", 0.3793, 0.6531, 0.2812], ["H", "2i", 0.3924, 0.8586, 0.9606], ["H", "2i", 0.4173, 0.513, 0.1715], ["H", "2i", 0.4582, 0.6338, 0.979], ["H", "2i", 0.4274, 0.0237, 0.7481], ["S", "2i", 0.1494, 0.1142, 0.5736]], "relaxed_in": "r²SCAN+rVV10", "starting_structure": "a measured one from the Crystallography Open Database"}, "values": {"filled_shells": {"C 2p": {"electrons_per_atom": 3.1, "centre_eV": null, "lower_mark_eV": null, "upper_mark_eV": -1.8}, "H 1s": {"electrons_per_atom": 0.7, "centre_eV": -5.45, "lower_mark_eV": -9.2, "upper_mark_eV": -3.3}, "S 3p": {"electrons_per_atom": 3.9, "centre_eV": -4.13, "lower_mark_eV": -8.5, "upper_mark_eV": -1.0}}, "shares_within_0.3_eV_of_the_valence_band_top_percent": {"C 2p": 98, "the rest": 2}, "shares_within_0.3_eV_of_the_conduction_band_bottom_percent": {"C 2p": 84, "S 3p": 13, "the rest": 3}, "shares_of_the_highest_filled_state_percent": {"C 2p": 98, "the rest": 1}, "shares_of_the_lowest_empty_state_percent": {"C 2p": 85, "S 3p": 11, "the rest": 4}}, "ground_state": {"method": "r²SCAN+rVV10", "program": "our DFT code", "energy_above_hull_meV_per_atom": 182, "magnetic_order": "none"}, "notes_on_the_results": {"notes": ["Part of C 2p lies far down, among the s bands, which pull its lower mark down to −11.9 eV, and can pull its centre too, which comes out at −5.57 eV, so neither is given as a value."]}, "run_times": {"this_property": ["Our DFT code, r²SCAN+rVV10 single point with density of states (60 atoms, 60 k-points, 350-point k-mesh for the density of states): 3.2 min on 16 vCPUs (Intel Xeon)."]}}